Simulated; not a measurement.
{"material": "amorphous Sn₀.₉Si₀.₁O₂ on 4H-SiC", "family": "amorphous insulators on GaN and silicon carbide", "design": {"channel": "4H-SiC", "host": "Sn", "guest": "Si", "share": 0.1, "nitrogen": 0}, "what": "one periodic stack of amorphous Sn₀.₉Si₀.₁O₂ and 4H-SiC(0001), with two interfaces", "formula": "Sn31C120H24O80Si123", "method": "Quenched from the melt with the learned potential PET-MAD, and partly relaxed in r²SCAN with the channel's inner planes held. The barriers use this stack's line-up, HSE06 edges for the channel, and dielectric-dependent PBE0 edges for the vibrating glass. The channel is two mirrored halves, whose backs are capped with hydrogen and face each other across a gap.", "check_against_measurements": {"summary": "Barriers for holes were compared with 18 photoemission values from three groups, mostly of simple oxides on GaN. A change of insulator within one group's values was 0.63 eV off, against 1.03 eV for predicting no change, but among the metal oxides alone it was hardly better than predicting no change. Barriers for electrons failed the same check (1.6 eV off, no better than no change), and oxynitrides, the interface's own dipole and the other properties are unchecked.", "properties": {"barrier for holes": {"bar": "missed, with an error in a change of 0.63 eV, where 0.5 was allowed and predicting no change gives 1.03", "least_change_taken_as_resolved": "0.65 eV"}}, "failed": {"barrier for electrons": "an error in a change of 1.63 eV, against a bar of 0.50 and 1.60 for predicting no change"}}, "known_limit": "Against 12 measured cases on GaN and SiC, ten of this method's conduction edges were within about 0.8 eV, as often high as low. MgO's was about 3 eV too low, and that of an oxide of Al and Ti 1.5 eV too high. So a change in the barrier for electrons between insulators was no better than predicting none.", "caveats": ["By our own rule, a cell is partly crystallised if its cations' strongest Bragg peak is over half a perfect crystal's. Glassy ones have 0.15 to 0.4 of it, and some lie between.", "The hybrid's gaps of these glasses can miss those of real films by about 2 eV either way. Silica's is 9.9 eV against a measured 8.9 (Afanas'ev and Stesmans, 2000), and MgO's barriers on GaN are 2.3 eV for holes and 0.1 for electrons, against a measured 1.2 and 2.8 (Supardan and colleagues, 2019)."], "quench_ps": 13.8, "partly_crystallised": false, "strongest_bragg_peak_of_the_cations": 0.388, "barriers_ev": {"electrons": -1.362, "holes": 1.693}, "r2scan_gap_at_one_k_point_ev": 1.604, "largest_force_left_ev_angstrom": 0.126, "structure_from_learned_potential": {"lattice_angstrom": [[9.228, 5.328, 0.0], [-9.228, 5.328, 0.0], [0.0, 0.0, 45.294]], "sites_fractional": [["Si", 0.9929, 0.4987, 0.6068], ["Si", 0.168, 0.8354, 0.6059], ["Si", 0.0003, 0.0025, 0.6046], ["Si", 0.1655, 0.3363, 0.6052], ["Si", 0.3318, 0.6675, 0.6025], ["Si", 0.3304, 0.1687, 0.6068], ["Si", 0.4977, 0.5025, 0.6054], ["Si", 0.667, 0.8346, 0.6041], ["Si", 0.4998, 0.9994, 0.6053], ["Si", 0.6642, 0.3342, 0.6055], ["Si", 0.8339, 0.6685, 0.6046], ["Si", 0.83, 0.166, 0.605], ["C", 0.1627, 0.6667, 0.5915], ["C", 0.3329, 0.002, 0.592], ["C", 0.1653, 0.169, 0.5914], ["C", 0.3314, 0.5004, 0.5904], ["C", 0.5003, 0.8339, 0.5903], ["C", 0.4968, 0.3344, 0.5919], ["C", 0.6664, 0.6673, 0.5912], ["C", 0.8334, 0.0007, 0.5907], ["C", 0.6644, 0.167, 0.5912], ["C", 0.8311, 0.5015, 0.5909], ["C", 0.0017, 0.8357, 0.5917], ["C", 0.9979, 0.3345, 0.5919], ["Si", 0.1653, 0.6666, 0.5497], ["Si", 0.3333, 0.0005, 0.55], ["Si", 0.1665, 0.1672, 0.5497], ["Si", 0.3329, 0.4996, 0.5492], ["Si", 0.5003, 0.8338, 0.5491], ["Si", 0.4992, 0.3333, 0.5501], ["Si", 0.6665, 0.6663, 0.5495], ["Si", 0.8335, 0.0003, 0.5493], ["Si", 0.6661, 0.1667, 0.5498], ["Si", 0.8329, 0.5, 0.5497], ["Si", 0.0006, 0.8337, 0.5496], ["Si", 0.9996, 0.3338, 0.55], ["C", 0.1667, 0.5, 0.5357], ["C", 0.3333, 0.8333, 0.5357], ["C", 0.1667, 1.0, 0.5357], ["C", 0.3333, 0.3333, 0.5357], ["C", 0.5, 0.6667, 0.5357], ["C", 0.5, 0.1667, 0.5357], ["C", 0.6667, 0.5, 0.5357], ["C", 0.8333, 0.8333, 0.5357], ["C", 0.6667, 1.0, 0.5357], ["C", 0.8333, 0.3333, 0.5357], ["C", 0.0, 0.6667, 0.5357], ["C", 0.0, 0.1667, 0.5357], ["Si", 0.1667, 0.5, 0.4938], ["Si", 0.3333, 0.8333, 0.4938], ["Si", 0.1667, 1.0, 0.4938], ["Si", 0.3333, 0.3333, 0.4938], ["Si", 0.5, 0.6667, 0.4938], ["Si", 0.5, 0.1667, 0.4938], ["Si", 0.6667, 0.5, 0.4938], ["Si", 0.8333, 0.8333, 0.4938], ["Si", 0.6667, 1.0, 0.4938], ["Si", 0.8333, 0.3333, 0.4938], ["Si", 0.0, 0.6667, 0.4938], ["Si", 0.0, 0.1667, 0.4938], ["C", 0.1667, 0.6667, 0.4799], ["C", 0.3333, 0.0, 0.4799], ["C", 0.1667, 0.1667, 0.4799], ["C", 0.3333, 0.5, 0.4799], ["C", 0.5, 0.8333, 0.4799], ["C", 0.5, 0.3333, 0.4799], ["C", 0.6667, 0.6667, 0.4799], ["C", 0.8333, 0.0, 0.4799], ["C", 0.6667, 0.1667, 0.4799], ["C", 0.8333, 0.5, 0.4799], ["C", 0.0, 0.8333, 0.4799], ["C", 0.0, 0.3333, 0.4799], ["Si", 0.1667, 0.6667, 0.4382], ["Si", 0.3333, 0.0, 0.4382], ["Si", 0.1667, 0.1667, 0.4382], ["Si", 0.3333, 0.5, 0.4382], ["Si", 0.5, 0.8333, 0.4382], ["Si", 0.5, 0.3333, 0.4382], ["Si", 0.6667, 0.6667, 0.4382], ["Si", 0.8333, 0.0, 0.4382], ["Si", 0.6667, 0.1667, 0.4382], ["Si", 0.8333, 0.5, 0.4382], ["Si", 0.0, 0.8333, 0.4382], ["Si", 0.0, 0.3333, 0.4382], ["C", 1.0, 0.5, 0.4245], ["C", 0.1667, 0.8333, 0.4245], ["C", 0.0, 0.0, 0.4245], ["C", 0.1667, 0.3333, 0.4245], ["C", 0.3333, 0.6667, 0.4245], ["C", 0.3333, 0.1667, 0.4245], ["C", 0.5, 0.5, 0.4245], ["C", 0.6667, 0.8333, 0.4245], ["C", 0.5, 1.0, 0.4245], ["C", 0.6667, 0.3333, 0.4245], ["C", 0.8333, 0.6667, 0.4245], ["C", 0.8333, 0.1667, 0.4245], ["Si", 1.0, 0.5, 0.3827], ["Si", 0.1667, 0.8333, 0.3827], ["Si", 0.0, 0.0, 0.3827], ["Si", 0.1667, 0.3333, 0.3827], ["Si", 0.3333, 0.6667, 0.3827], ["Si", 0.3333, 0.1667, 0.3827], ["Si", 0.5, 0.5, 0.3827], ["Si", 0.6667, 0.8333, 0.3827], ["Si", 0.5, 1.0, 0.3827], ["Si", 0.6667, 0.3333, 0.3827], ["Si", 0.8333, 0.6667, 0.3827], ["Si", 0.8333, 0.1667, 0.3827], ["C", 0.1667, 0.6667, 0.3687], ["C", 0.3333, 0.0, 0.3687], ["C", 0.1667, 0.1667, 0.3687], ["C", 0.3333, 0.5, 0.3687], ["C", 0.5, 0.8333, 0.3687], ["C", 0.5, 0.3333, 0.3687], ["C", 0.6667, 0.6667, 0.3687], ["C", 0.8333, 0.0, 0.3687], ["C", 0.6667, 0.1667, 0.3687], ["C", 0.8333, 0.5, 0.3687], ["C", 0.0, 0.8333, 0.3687], ["C", 0.0, 0.3333, 0.3687], ["H", 0.1667, 0.6667, 0.3451], ["H", 0.3333, 0.0, 0.3451], ["H", 0.1667, 0.1667, 0.3451], ["H", 0.3333, 0.5, 0.3451], ["H", 0.5, 0.8333, 0.3451], ["H", 0.5, 0.3333, 0.3451], ["H", 0.6667, 0.6667, 0.3451], ["H", 0.8333, 0.0, 0.3451], ["H", 0.6667, 0.1667, 0.3451], ["H", 0.8333, 0.5, 0.3451], ["H", 0.0, 0.8333, 0.3451], ["H", 0.0, 0.3333, 0.3451], ["Si", 0.9969, 0.4988, 0.9995], ["Si", 0.1651, 0.8347, 0.0004], ["Si", 0.0002, 0.0027, 0.0004], ["Si", 0.1655, 0.3339, 0.9997], ["Si", 0.3352, 0.6691, 0.0005], ["Si", 0.3298, 0.1655, 0.0001], ["Si", 0.5001, 0.5034, 0.9994], ["Si", 0.6664, 0.8325, 0.9997], ["Si", 0.497, 0.0007, 0.0004], ["Si", 0.6665, 0.3335, 0.9998], ["Si", 0.8311, 0.6667, 0.9992], ["Si", 0.8347, 0.1692, 0.0002], ["C", 0.1659, 0.6675, 0.013], ["C", 0.3309, 0.0002, 0.0145], ["C", 0.1662, 0.1674, 0.0143], ["C", 0.3323, 0.5011, 0.0136], ["C", 0.5006, 0.8357, 0.0141], ["C", 0.4986, 0.3332, 0.0127], ["C", 0.6667, 0.6673, 0.0143], ["C", 0.8332, 0.0012, 0.0134], ["C", 0.6659, 0.1668, 0.0135], ["C", 0.8311, 0.5002, 0.0137], ["C", 0.9988, 0.8344, 0.0133], ["C", 0.9997, 0.3345, 0.0144], ["Si", 0.1665, 0.6667, 0.0553], ["Si", 0.3328, 1.0, 0.0558], ["Si", 0.1667, 0.1668, 0.0557], ["Si", 0.3332, 0.5003, 0.0553], ["Si", 0.5002, 0.8337, 0.0556], ["Si", 0.4999, 0.3335, 0.0551], ["Si", 0.6667, 0.6666, 0.0555], ["Si", 0.8334, 0.0002, 0.0554], ["Si", 0.6667, 0.1668, 0.0555], ["Si", 0.8325, 0.4999, 0.0553], ["Si", 0.9997, 0.8336, 0.0554], ["Si", 0.0, 0.3337, 0.0556], ["C", 0.1667, 0.5, 0.0694], ["C", 0.3333, 0.8333, 0.0694], ["C", 0.1667, 1.0, 0.0694], ["C", 0.3333, 0.3333, 0.0694], ["C", 0.5, 0.6667, 0.0694], ["C", 0.5, 0.1667, 0.0694], ["C", 0.6667, 0.5, 0.0694], ["C", 0.8333, 0.8333, 0.0694], ["C", 0.6667, 1.0, 0.0694], ["C", 0.8333, 0.3333, 0.0694], ["C", 0.0, 0.6667, 0.0694], ["C", 0.0, 0.1667, 0.0694], ["Si", 0.1667, 0.5, 0.1112], ["Si", 0.3333, 0.8333, 0.1112], ["Si", 0.1667, 1.0, 0.1112], ["Si", 0.3333, 0.3333, 0.1112], ["Si", 0.5, 0.6667, 0.1112], ["Si", 0.5, 0.1667, 0.1112], ["Si", 0.6667, 0.5, 0.1112], ["Si", 0.8333, 0.8333, 0.1112], ["Si", 0.6667, 1.0, 0.1112], ["Si", 0.8333, 0.3333, 0.1112], ["Si", 0.0, 0.6667, 0.1112], ["Si", 0.0, 0.1667, 0.1112], ["C", 0.1667, 0.6667, 0.1251], ["C", 0.3333, 0.0, 0.1251], ["C", 0.1667, 0.1667, 0.1251], ["C", 0.3333, 0.5, 0.1251], ["C", 0.5, 0.8333, 0.1251], ["C", 0.5, 0.3333, 0.1251], ["C", 0.6667, 0.6667, 0.1251], ["C", 0.8333, 0.0, 0.1251], ["C", 0.6667, 0.1667, 0.1251], ["C", 0.8333, 0.5, 0.1251], ["C", 0.0, 0.8333, 0.1251], ["C", 0.0, 0.3333, 0.1251], ["Si", 0.1667, 0.6667, 0.1668], ["Si", 0.3333, 0.0, 0.1668], ["Si", 0.1667, 0.1667, 0.1668], ["Si", 0.3333, 0.5, 0.1668], ["Si", 0.5, 0.8333, 0.1668], ["Si", 0.5, 0.3333, 0.1668], ["Si", 0.6667, 0.6667, 0.1668], ["Si", 0.8333, 0.0, 0.1668], ["Si", 0.6667, 0.1667, 0.1668], ["Si", 0.8333, 0.5, 0.1668], ["Si", 0.0, 0.8333, 0.1668], ["Si", 0.0, 0.3333, 0.1668], ["C", 1.0, 0.5, 0.1805], ["C", 0.1667, 0.8333, 0.1805], ["C", 0.0, 0.0, 0.1805], ["C", 0.1667, 0.3333, 0.1805], ["C", 0.3333, 0.6667, 0.1805], ["C", 0.3333, 0.1667, 0.1805], ["C", 0.5, 0.5, 0.1805], ["C", 0.6667, 0.8333, 0.1805], ["C", 0.5, 1.0, 0.1805], ["C", 0.6667, 0.3333, 0.1805], ["C", 0.8333, 0.6667, 0.1805], ["C", 0.8333, 0.1667, 0.1805], ["Si", 1.0, 0.5, 0.2224], ["Si", 0.1667, 0.8333, 0.2224], ["Si", 0.0, 0.0, 0.2224], ["Si", 0.1667, 0.3333, 0.2224], ["Si", 0.3333, 0.6667, 0.2224], ["Si", 0.3333, 0.1667, 0.2224], ["Si", 0.5, 0.5, 0.2224], ["Si", 0.6667, 0.8333, 0.2224], ["Si", 0.5, 1.0, 0.2224], ["Si", 0.6667, 0.3333, 0.2224], ["Si", 0.8333, 0.6667, 0.2224], ["Si", 0.8333, 0.1667, 0.2224], ["C", 0.1667, 0.6667, 0.2363], ["C", 0.3333, 0.0, 0.2363], ["C", 0.1667, 0.1667, 0.2363], ["C", 0.3333, 0.5, 0.2363], ["C", 0.5, 0.8333, 0.2363], ["C", 0.5, 0.3333, 0.2363], ["C", 0.6667, 0.6667, 0.2363], ["C", 0.8333, 0.0, 0.2363], ["C", 0.6667, 0.1667, 0.2363], ["C", 0.8333, 0.5, 0.2363], ["C", 0.0, 0.8333, 0.2363], ["C", 0.0, 0.3333, 0.2363], ["H", 0.1667, 0.6667, 0.2599], ["H", 0.3333, 0.0, 0.2599], ["H", 0.1667, 0.1667, 0.2599], ["H", 0.3333, 0.5, 0.2599], ["H", 0.5, 0.8333, 0.2599], ["H", 0.5, 0.3333, 0.2599], ["H", 0.6667, 0.6667, 0.2599], ["H", 0.8333, 0.0, 0.2599], ["H", 0.6667, 0.1667, 0.2599], ["H", 0.8333, 0.5, 0.2599], ["H", 0.0, 0.8333, 0.2599], ["H", 0.0, 0.3333, 0.2599], ["O", 0.2167, 0.6386, 0.6886], ["O", 0.8132, 0.2987, 0.8166], ["Sn", 0.0804, 0.6152, 0.7234], ["O", 0.4891, 0.6934, 0.6865], ["Sn", 0.4984, 0.1882, 0.9347], ["O", 0.1334, 0.0066, 0.696], ["O", 0.6632, 0.156, 0.9177], ["Sn", 0.2727, 0.625, 0.8771], ["O", 0.9529, 0.8276, 0.764], ["O", 0.6314, 0.376, 0.7785], ["Sn", 0.0074, 0.1862, 0.9368], ["O", 0.6268, 0.8152, 0.7552], ["O", 0.3669, 0.544, 0.908], ["O", 0.0581, 0.4725, 0.7883], ["Sn", 0.1893, 0.4156, 0.7669], ["O", 0.0152, 0.1639, 0.8513], ["O", 0.2399, 0.7315, 0.7489], ["O", 0.7883, 0.3074, 0.6967], ["O", 0.6278, 0.4822, 0.8563], ["Si", 0.6596, 0.0112, 0.902], ["Sn", 0.0787, 0.0369, 0.7586], ["O", 0.3934, 0.5493, 0.7598], ["O", 0.8151, 0.4788, 0.9079], ["O", 0.1949, 0.6823, 0.9111], ["Sn", 0.613, 0.4832, 0.8139], ["O", 0.9262, 0.0986, 0.7512], ["Sn", 0.7155, 0.0187, 0.7693], ["O", 0.6682, 0.3239, 0.9629], ["O", 0.7149, 0.0428, 0.7052], ["Sn", 0.8123, 0.4683, 0.6699], ["O", 0.1681, 0.8411, 0.9633], ["O", 0.3296, 0.6697, 0.6387], ["O", 0.0912, 0.5017, 0.8573], ["O", 0.3004, 0.3596, 0.8604], ["Sn", 0.3345, 0.8894, 0.7762], ["O", 0.1559, 0.8214, 0.812], ["Sn", 0.9568, 0.8088, 0.8083], ["O", 0.524, 0.8614, 0.9175], ["O", 0.4966, 0.9823, 0.6409], ["Sn", 0.2171, 0.2015, 0.8312], ["O", 0.3164, 0.1656, 0.6423], ["O", 0.9822, 0.3183, 0.9115], ["O", 0.6659, 0.8284, 0.9642], ["Sn", 0.8511, 0.3566, 0.9344], ["O", 0.2767, 0.0368, 0.7632], ["Si", 0.2741, 0.9257, 0.8375], ["O", 0.1705, 0.837, 0.6432], ["Sn", 0.4769, 0.4643, 0.8834], ["O", 0.4234, 0.7656, 0.7954], ["Sn", 0.5262, 0.8776, 0.8351], ["O", 0.4228, 0.9992, 0.8162], ["Sn", 0.8072, 0.0077, 0.6687], ["O", 0.2289, 0.2506, 0.7525], ["O", 0.6332, 0.0148, 0.8679], ["O", 0.5, 0.2548, 0.7228], ["Sn", 0.3491, 0.8318, 0.6676], ["O", 0.7814, 0.2284, 0.7535], ["O", 0.1112, 0.1211, 0.9087], ["Sn", 0.0055, 0.3415, 0.8301], ["O", 0.5026, 0.5124, 0.964], ["O", 0.8442, 0.1795, 0.9638], ["Sn", 0.9093, 0.2345, 0.719], ["O", 0.678, 0.8365, 0.6404], ["O", 0.3025, 0.365, 0.6945], ["O", 0.8959, 0.5319, 0.7434], ["O", 0.1583, 0.3245, 0.807], ["O", 0.8371, 0.5897, 0.8074], ["Sn", 0.148, 0.989, 0.9352], ["Sn", 0.4248, 0.2535, 0.7621], ["O", 0.3983, 0.9648, 0.6996], ["O", 0.8404, 0.6779, 0.6413], ["O", 0.6786, 0.5166, 0.69], ["O", 0.0019, 0.0027, 0.6417], ["O", 0.4021, 0.2992, 0.8053], ["O", 0.3227, 0.1533, 0.9634], ["O", 0.9807, 0.8467, 0.9087], ["Sn", 0.3325, 0.8318, 0.9367], ["O", 0.2308, 0.0366, 0.8525], ["Si", 0.5112, 0.6933, 0.7772], ["O", 0.9798, 0.6614, 0.6905], ["Sn", 0.6428, 0.6582, 0.6718], ["O", 0.6485, 0.6527, 0.9079], ["O", 0.8238, 0.8413, 0.6869], ["Sn", 0.5171, 0.6719, 0.9381], ["O", 0.352, 0.6851, 0.9639], ["O", 0.4802, 0.3283, 0.9122], ["O", 0.6636, 0.3385, 0.6407], ["O", 0.977, 0.494, 0.6423], ["Sn", 0.8239, 0.6526, 0.9208], ["Sn", 0.307, 0.5216, 0.6716], ["O", 0.5288, 0.0205, 0.7564], ["O", 0.5921, 0.6487, 0.8017], ["Sn", 0.1891, 0.1859, 0.6723], ["Sn", 0.0049, 0.8386, 0.6707], ["O", 0.1788, 0.3448, 0.6417], ["O", 0.8892, 0.8279, 0.8489], ["O", 0.8157, 0.0121, 0.9074], ["O", 0.7085, 0.9813, 0.8115], ["O", 0.822, 0.1545, 0.6405], ["O", 0.837, 0.6731, 0.9637], ["O", 0.3193, 0.8311, 0.8584], ["O", 0.3285, 0.0035, 0.9168], ["O", 0.9936, 0.1665, 0.6873], ["Sn", 0.5801, 0.1282, 0.7153], ["Sn", 0.9504, 0.9892, 0.8767], ["O", 0.4908, 0.5209, 0.6411], ["O", 0.9877, 0.497, 0.9642], ["O", 0.092, 0.4214, 0.7282], ["O", 0.1615, 0.3241, 0.9642], ["O", 0.0079, 0.0138, 0.9635], ["Sn", 0.8469, 0.4251, 0.7806], ["O", 0.0742, 0.0372, 0.8036], ["O", 0.4809, 0.0037, 0.9642], ["O", 0.4618, 0.6887, 0.8566]]}, "structure_after_r2scan": {"lattice_angstrom": [[9.228, 5.328, 0.0], [-9.228, 5.328, 0.0], [0.0, 0.0, 45.294]], "sites_fractional": [["Si", 0.994, 0.4974, 0.6066], ["Si", 0.1682, 0.8338, 0.6053], ["Si", 0.0005, 0.0012, 0.6044], ["Si", 0.1665, 0.3351, 0.6051], ["Si", 0.333, 0.6664, 0.6025], ["Si", 0.331, 0.1668, 0.6064], ["Si", 0.4983, 0.5008, 0.6051], ["Si", 0.667, 0.8331, 0.6042], ["Si", 0.4998, 0.9983, 0.6052], ["Si", 0.665, 0.333, 0.6056], ["Si", 0.8338, 0.6668, 0.6045], ["Si", 0.8304, 0.1645, 0.6052], ["C", 0.1637, 0.6654, 0.5916], ["C", 0.3331, 0.0006, 0.5919], ["C", 0.1656, 0.1677, 0.5914], ["C", 0.3322, 0.4994, 0.5905], ["C", 0.5008, 0.833, 0.5904], ["C", 0.4976, 0.333, 0.5921], ["C", 0.6667, 0.6661, 0.5913], ["C", 0.8335, 0.9995, 0.5909], ["C", 0.665, 0.1661, 0.5914], ["C", 0.8316, 0.5002, 0.5911], ["C", 0.0014, 0.8341, 0.5918], ["C", 0.9985, 0.3332, 0.5921], ["Si", 0.1654, 0.6663, 0.5496], ["Si", 0.3334, 0.0003, 0.5499], ["Si", 0.1664, 0.167, 0.5497], ["Si", 0.333, 0.4994, 0.5492], ["Si", 0.5006, 0.8336, 0.5491], ["Si", 0.4994, 0.333, 0.55], ["Si", 0.6665, 0.6661, 0.5495], ["Si", 0.8335, 0.0001, 0.5494], ["Si", 0.6661, 0.1665, 0.5498], ["Si", 0.833, 0.4999, 0.5497], ["Si", 0.0006, 0.8334, 0.5496], ["Si", 0.9996, 0.3334, 0.55], ["C", 0.1667, 0.5, 0.5357], ["C", 0.3333, 0.8333, 0.5357], ["C", 0.1667, 1.0, 0.5357], ["C", 0.3333, 0.3333, 0.5357], ["C", 0.5, 0.6667, 0.5357], ["C", 0.5, 0.1667, 0.5357], ["C", 0.6667, 0.5, 0.5357], ["C", 0.8333, 0.8333, 0.5357], ["C", 0.6667, 1.0, 0.5357], ["C", 0.8333, 0.3333, 0.5357], ["C", 0.0, 0.6667, 0.5357], ["C", 0.0, 0.1667, 0.5357], ["Si", 0.1667, 0.5, 0.4938], ["Si", 0.3333, 0.8333, 0.4938], ["Si", 0.1667, 1.0, 0.4938], ["Si", 0.3333, 0.3333, 0.4938], ["Si", 0.5, 0.6667, 0.4938], ["Si", 0.5, 0.1667, 0.4938], ["Si", 0.6667, 0.5, 0.4938], ["Si", 0.8333, 0.8333, 0.4938], ["Si", 0.6667, 1.0, 0.4938], ["Si", 0.8333, 0.3333, 0.4938], ["Si", 0.0, 0.6667, 0.4938], ["Si", 0.0, 0.1667, 0.4938], ["C", 0.1667, 0.6667, 0.4799], ["C", 0.3333, 0.0, 0.4799], ["C", 0.1667, 0.1667, 0.4799], ["C", 0.3333, 0.5, 0.4799], ["C", 0.5, 0.8333, 0.4799], ["C", 0.5, 0.3333, 0.4799], ["C", 0.6667, 0.6667, 0.4799], ["C", 0.8333, 0.0, 0.4799], ["C", 0.6667, 0.1667, 0.4799], ["C", 0.8333, 0.5, 0.4799], ["C", 0.0, 0.8333, 0.4799], ["C", 0.0, 0.3333, 0.4799], ["Si", 0.1667, 0.6667, 0.4382], ["Si", 0.3333, 0.0, 0.4382], ["Si", 0.1667, 0.1667, 0.4382], ["Si", 0.3333, 0.5, 0.4382], ["Si", 0.5, 0.8333, 0.4382], ["Si", 0.5, 0.3333, 0.4382], ["Si", 0.6667, 0.6667, 0.4382], ["Si", 0.8333, 0.0, 0.4382], ["Si", 0.6667, 0.1667, 0.4382], ["Si", 0.8333, 0.5, 0.4382], ["Si", 0.0, 0.8333, 0.4382], ["Si", 0.0, 0.3333, 0.4382], ["C", 1.0, 0.5, 0.4245], ["C", 0.1667, 0.8333, 0.4245], ["C", 0.0, 0.0, 0.4245], ["C", 0.1667, 0.3333, 0.4245], ["C", 0.3333, 0.6667, 0.4245], ["C", 0.3333, 0.1667, 0.4245], ["C", 0.5, 0.5, 0.4245], ["C", 0.6667, 0.8333, 0.4245], ["C", 0.5, 1.0, 0.4245], ["C", 0.6667, 0.3333, 0.4245], ["C", 0.8333, 0.6667, 0.4245], ["C", 0.8333, 0.1667, 0.4245], ["Si", 1.0, 0.5, 0.3827], ["Si", 0.1667, 0.8333, 0.3827], ["Si", 0.0, 0.0, 0.3827], ["Si", 0.1667, 0.3333, 0.3827], ["Si", 0.3333, 0.6667, 0.3827], ["Si", 0.3333, 0.1667, 0.3827], ["Si", 0.5, 0.5, 0.3827], ["Si", 0.6667, 0.8333, 0.3827], ["Si", 0.5, 1.0, 0.3827], ["Si", 0.6667, 0.3333, 0.3827], ["Si", 0.8333, 0.6667, 0.3827], ["Si", 0.8333, 0.1667, 0.3827], ["C", 0.1667, 0.6667, 0.3687], ["C", 0.3333, 0.0, 0.3687], ["C", 0.1667, 0.1667, 0.3687], ["C", 0.3333, 0.5, 0.3687], ["C", 0.5, 0.8333, 0.3687], ["C", 0.5, 0.3333, 0.3687], ["C", 0.6667, 0.6667, 0.3687], ["C", 0.8333, 0.0, 0.3687], ["C", 0.6667, 0.1667, 0.3687], ["C", 0.8333, 0.5, 0.3687], ["C", 0.0, 0.8333, 0.3687], ["C", 0.0, 0.3333, 0.3687], ["H", 0.1667, 0.6667, 0.3451], ["H", 0.3333, 0.0, 0.3451], ["H", 0.1667, 0.1667, 0.3451], ["H", 0.3333, 0.5, 0.3451], ["H", 0.5, 0.8333, 0.3451], ["H", 0.5, 0.3333, 0.3451], ["H", 0.6667, 0.6667, 0.3451], ["H", 0.8333, 0.0, 0.3451], ["H", 0.6667, 0.1667, 0.3451], ["H", 0.8333, 0.5, 0.3451], ["H", 0.0, 0.8333, 0.3451], ["H", 0.0, 0.3333, 0.3451], ["Si", 0.9984, 0.4979, 0.9995], ["Si", 0.1663, 0.8327, 0.0005], ["Si", 0.0011, 0.001, 0.0007], ["Si", 0.1667, 0.3327, 0.9997], ["Si", 0.3364, 0.6674, 0.0004], ["Si", 0.3314, 0.1647, 0.0002], ["Si", 0.5013, 0.5015, 0.9995], ["Si", 0.6677, 0.8318, 0.9999], ["Si", 0.4985, 0.9995, 0.0006], ["Si", 0.6679, 0.3324, 0.9999], ["Si", 0.8323, 0.6657, 0.9995], ["Si", 0.8358, 0.168, 0.0004], ["C", 0.1672, 0.6661, 0.0129], ["C", 0.3322, 0.9992, 0.0143], ["C", 0.1673, 0.1664, 0.0142], ["C", 0.3335, 0.4998, 0.0135], ["C", 0.5015, 0.8345, 0.014], ["C", 0.5, 0.3321, 0.0126], ["C", 0.6677, 0.6662, 0.0143], ["C", 0.8342, 0.0002, 0.0134], ["C", 0.6671, 0.1658, 0.0135], ["C", 0.8324, 0.4993, 0.0136], ["C", 0.0001, 0.8332, 0.0134], ["C", 0.0009, 0.3337, 0.0143], ["Si", 0.1668, 0.6664, 0.0553], ["Si", 0.3329, 0.9997, 0.0558], ["Si", 0.1669, 0.1666, 0.0557], ["Si", 0.3332, 0.5, 0.0553], ["Si", 0.5003, 0.8336, 0.0556], ["Si", 0.5001, 0.3332, 0.0551], ["Si", 0.6668, 0.6664, 0.0555], ["Si", 0.8335, 1.0, 0.0554], ["Si", 0.6668, 0.1664, 0.0555], ["Si", 0.8326, 0.4996, 0.0553], ["Si", 1.0, 0.8334, 0.0555], ["Si", 0.0002, 0.3335, 0.0555], ["C", 0.1667, 0.5, 0.0694], ["C", 0.3333, 0.8333, 0.0694], ["C", 0.1667, 1.0, 0.0694], ["C", 0.3333, 0.3333, 0.0694], ["C", 0.5, 0.6667, 0.0694], ["C", 0.5, 0.1667, 0.0694], ["C", 0.6667, 0.5, 0.0694], ["C", 0.8333, 0.8333, 0.0694], ["C", 0.6667, 1.0, 0.0694], ["C", 0.8333, 0.3333, 0.0694], ["C", 0.0, 0.6667, 0.0694], ["C", 0.0, 0.1667, 0.0694], ["Si", 0.1667, 0.5, 0.1112], ["Si", 0.3333, 0.8333, 0.1112], ["Si", 0.1667, 1.0, 0.1112], ["Si", 0.3333, 0.3333, 0.1112], ["Si", 0.5, 0.6667, 0.1112], ["Si", 0.5, 0.1667, 0.1112], ["Si", 0.6667, 0.5, 0.1112], ["Si", 0.8333, 0.8333, 0.1112], ["Si", 0.6667, 1.0, 0.1112], ["Si", 0.8333, 0.3333, 0.1112], ["Si", 0.0, 0.6667, 0.1112], ["Si", 0.0, 0.1667, 0.1112], ["C", 0.1667, 0.6667, 0.1251], ["C", 0.3333, 0.0, 0.1251], ["C", 0.1667, 0.1667, 0.1251], ["C", 0.3333, 0.5, 0.1251], ["C", 0.5, 0.8333, 0.1251], ["C", 0.5, 0.3333, 0.1251], ["C", 0.6667, 0.6667, 0.1251], ["C", 0.8333, 0.0, 0.1251], ["C", 0.6667, 0.1667, 0.1251], ["C", 0.8333, 0.5, 0.1251], ["C", 0.0, 0.8333, 0.1251], ["C", 0.0, 0.3333, 0.1251], ["Si", 0.1667, 0.6667, 0.1668], ["Si", 0.3333, 0.0, 0.1668], ["Si", 0.1667, 0.1667, 0.1668], ["Si", 0.3333, 0.5, 0.1668], ["Si", 0.5, 0.8333, 0.1668], ["Si", 0.5, 0.3333, 0.1668], ["Si", 0.6667, 0.6667, 0.1668], ["Si", 0.8333, 0.0, 0.1668], ["Si", 0.6667, 0.1667, 0.1668], ["Si", 0.8333, 0.5, 0.1668], ["Si", 0.0, 0.8333, 0.1668], ["Si", 0.0, 0.3333, 0.1668], ["C", 1.0, 0.5, 0.1805], ["C", 0.1667, 0.8333, 0.1805], ["C", 0.0, 0.0, 0.1805], ["C", 0.1667, 0.3333, 0.1805], ["C", 0.3333, 0.6667, 0.1805], ["C", 0.3333, 0.1667, 0.1805], ["C", 0.5, 0.5, 0.1805], ["C", 0.6667, 0.8333, 0.1805], ["C", 0.5, 1.0, 0.1805], ["C", 0.6667, 0.3333, 0.1805], ["C", 0.8333, 0.6667, 0.1805], ["C", 0.8333, 0.1667, 0.1805], ["Si", 1.0, 0.5, 0.2224], ["Si", 0.1667, 0.8333, 0.2224], ["Si", 0.0, 0.0, 0.2224], ["Si", 0.1667, 0.3333, 0.2224], ["Si", 0.3333, 0.6667, 0.2224], ["Si", 0.3333, 0.1667, 0.2224], ["Si", 0.5, 0.5, 0.2224], ["Si", 0.6667, 0.8333, 0.2224], ["Si", 0.5, 1.0, 0.2224], ["Si", 0.6667, 0.3333, 0.2224], ["Si", 0.8333, 0.6667, 0.2224], ["Si", 0.8333, 0.1667, 0.2224], ["C", 0.1667, 0.6667, 0.2363], ["C", 0.3333, 0.0, 0.2363], ["C", 0.1667, 0.1667, 0.2363], ["C", 0.3333, 0.5, 0.2363], ["C", 0.5, 0.8333, 0.2363], ["C", 0.5, 0.3333, 0.2363], ["C", 0.6667, 0.6667, 0.2363], ["C", 0.8333, 0.0, 0.2363], ["C", 0.6667, 0.1667, 0.2363], ["C", 0.8333, 0.5, 0.2363], ["C", 0.0, 0.8333, 0.2363], ["C", 0.0, 0.3333, 0.2363], ["H", 0.1667, 0.6667, 0.2599], ["H", 0.3333, 0.0, 0.2599], ["H", 0.1667, 0.1667, 0.2599], ["H", 0.3333, 0.5, 0.2599], ["H", 0.5, 0.8333, 0.2599], ["H", 0.5, 0.3333, 0.2599], ["H", 0.6667, 0.6667, 0.2599], ["H", 0.8333, 0.0, 0.2599], ["H", 0.6667, 0.1667, 0.2599], ["H", 0.8333, 0.5, 0.2599], ["H", 0.0, 0.8333, 0.2599], ["H", 0.0, 0.3333, 0.2599], ["O", 0.2227, 0.6337, 0.6886], ["O", 0.8275, 0.2944, 0.8177], ["Sn", 0.0903, 0.6105, 0.7233], ["O", 0.496, 0.6822, 0.688], ["Sn", 0.502, 0.1819, 0.9352], ["O", 0.1394, 0.0024, 0.6957], ["O", 0.6662, 0.1505, 0.9169], ["Sn", 0.288, 0.6254, 0.8772], ["O", 0.9698, 0.8215, 0.7653], ["O", 0.6464, 0.3731, 0.7788], ["Sn", 0.0112, 0.1828, 0.9374], ["O", 0.6406, 0.8063, 0.755], ["O", 0.3764, 0.5412, 0.908], ["O", 0.0718, 0.4662, 0.7888], ["Sn", 0.2023, 0.41, 0.7671], ["O", 0.0282, 0.1592, 0.8519], ["O", 0.2462, 0.7206, 0.7504], ["O", 0.7956, 0.3018, 0.6971], ["O", 0.6411, 0.482, 0.8567], ["Si", 0.667, 0.0067, 0.9024], ["Sn", 0.0927, 0.0305, 0.7589], ["O", 0.4086, 0.5389, 0.7609], ["O", 0.8281, 0.4785, 0.9078], ["O", 0.2036, 0.6802, 0.9103], ["Sn", 0.6291, 0.4792, 0.8144], ["O", 0.9387, 0.0887, 0.7507], ["Sn", 0.7296, 0.0102, 0.7685], ["O", 0.6705, 0.3209, 0.9627], ["O", 0.7224, 0.0369, 0.7055], ["Sn", 0.8167, 0.4621, 0.6702], ["O", 0.1702, 0.8369, 0.9632], ["O", 0.3341, 0.6676, 0.6389], ["O", 0.1102, 0.5017, 0.8565], ["O", 0.3148, 0.3567, 0.8602], ["Sn", 0.3495, 0.8828, 0.7763], ["O", 0.174, 0.8186, 0.813], ["Sn", 0.9745, 0.8048, 0.8096], ["O", 0.5279, 0.8572, 0.9169], ["O", 0.4945, 0.9805, 0.6409], ["Sn", 0.2316, 0.1967, 0.8317], ["O", 0.3175, 0.1608, 0.6421], ["O", 0.9848, 0.3127, 0.9116], ["O", 0.6684, 0.828, 0.9642], ["Sn", 0.8546, 0.3516, 0.9349], ["O", 0.2923, 0.0317, 0.7638], ["Si", 0.2959, 0.9253, 0.8377], ["O", 0.1699, 0.8331, 0.643], ["Sn", 0.4895, 0.4636, 0.8837], ["O", 0.4385, 0.758, 0.7954], ["Sn", 0.5439, 0.8714, 0.8349], ["O", 0.4422, 0.9931, 0.8158], ["Sn", 0.813, 0.0039, 0.668], ["O", 0.2417, 0.2445, 0.7529], ["O", 0.6555, 0.0073, 0.8675], ["O", 0.511, 0.2468, 0.7235], ["Sn", 0.3443, 0.8277, 0.6665], ["O", 0.7983, 0.2229, 0.7549], ["O", 0.1177, 0.119, 0.9093], ["Sn", 0.0201, 0.3366, 0.8306], ["O", 0.5046, 0.5082, 0.964], ["O", 0.8458, 0.1766, 0.9638], ["Sn", 0.9186, 0.2302, 0.7192], ["O", 0.6779, 0.8331, 0.6408], ["O", 0.3061, 0.3593, 0.6943], ["O", 0.9075, 0.524, 0.744], ["O", 0.1681, 0.3143, 0.8068], ["O", 0.8536, 0.5855, 0.8084], ["Sn", 0.1534, 0.9875, 0.9361], ["Sn", 0.4379, 0.2493, 0.7627], ["O", 0.4017, 0.954, 0.7], ["O", 0.84, 0.6759, 0.6417], ["O", 0.6844, 0.5117, 0.6905], ["O", 0.0021, 0.9998, 0.6419], ["O", 0.4169, 0.2958, 0.8057], ["O", 0.326, 0.1519, 0.9632], ["O", 0.9891, 0.8432, 0.9092], ["Sn", 0.336, 0.8281, 0.9369], ["O", 0.2561, 0.0387, 0.8523], ["Si", 0.527, 0.686, 0.7774], ["O", 0.987, 0.6592, 0.6911], ["Sn", 0.65, 0.6535, 0.6716], ["O", 0.6571, 0.6499, 0.9086], ["O", 0.8285, 0.8382, 0.6871], ["Sn", 0.5232, 0.6691, 0.9386], ["O", 0.3545, 0.6819, 0.9637], ["O", 0.4925, 0.3232, 0.9113], ["O", 0.6666, 0.3369, 0.641], ["O", 0.9805, 0.494, 0.6424], ["Sn", 0.8328, 0.6493, 0.9214], ["Sn", 0.3169, 0.5183, 0.671], ["O", 0.5419, 0.0116, 0.7559], ["O", 0.611, 0.6458, 0.8021], ["Sn", 0.1917, 0.1817, 0.6717], ["Sn", 0.0067, 0.834, 0.6707], ["O", 0.1814, 0.3426, 0.6418], ["O", 0.9046, 0.8281, 0.8497], ["O", 0.8228, 0.0075, 0.909], ["O", 0.7243, 0.9746, 0.8108], ["O", 0.8227, 0.1514, 0.6408], ["O", 0.8391, 0.6724, 0.9639], ["O", 0.3416, 0.8323, 0.8591], ["O", 0.3312, 0.9994, 0.9168], ["O", 0.9982, 0.1624, 0.6871], ["Sn", 0.5851, 0.1167, 0.7148], ["Sn", 0.9562, 0.9859, 0.8779], ["O", 0.4935, 0.5179, 0.6412], ["O", 0.9909, 0.4957, 0.964], ["O", 0.1022, 0.4156, 0.7287], ["O", 0.1645, 0.3234, 0.9641], ["O", 0.01, 0.0108, 0.9635], ["Sn", 0.8609, 0.4189, 0.7813], ["O", 0.0894, 0.0318, 0.8041], ["O", 0.4842, 0.0018, 0.964], ["O", 0.4761, 0.6823, 0.8565]]}, "definitions": "The barrier for holes is the channel's valence edge less the insulator's, and that for electrons is the insulator's conduction edge less the channel's. By our own rule, the glass's valence edge passes over one filled level for every 20 anions, which in oxides usually puts it 0.2 to 0.7 eV under the highest, and with nitrogen can put it further. Its conduction edge passes over up to as many empty levels that are spread over fewer than ten atoms.", "run_times": ["r²SCAN and HSE06 on the channel's crystal (8 atoms): 8 s on 16 vCPUs (Intel Xeon).", "melt, quench and vibrations of the glass with PET-MAD, 6 runs (111 atoms): 1,186 to 2,713 s each on 4 vCPUs (AMD EPYC, Intel Xeon).", "r²SCAN relaxation of the glass in the DFT code, 6 runs (111 atoms): 157 to 743 s each on 16 vCPUs (AMD EPYC, Intel Xeon).", "levels of the glass in the DFT code, once with HSE06 and twice with dielectric-dependent PBE0, 6 runs (111 atoms): 330 to 728 s each on 16 vCPUs (AMD EPYC, Intel Xeon).", "melt and quench of the insulator on the channel with PET-MAD, 10 runs (282 atoms): 537 to 2,251 s each on 16 vCPUs (AMD EPYC, Intel Xeon).", "r²SCAN relaxation of the stack in the DFT code, 10 runs (378 atoms): 231 to 531 s each on 16 vCPUs (Intel Xeon)."]}